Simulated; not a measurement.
{"formula": "Fe3O4", "space_group": "Imma", "property": "effective masses", "method": {"name": "r²SCAN+U without spin–orbit coupling or phonons, as the bare bands' conductivity masses, averaged over each edge's carriers at 300 K", "program": "The DFT code and BoltzTraP2 26.3.1", "known_error": "We have no test on magnets, whose masses depend strongly on the functional and the U."}, "notes": ["A carrier's mass is the harmonic mean over directions.", "The distance to the next band is the least at one k-point, among the states within 0.1 eV of the edge.", "A density-of-states mass is that of one band with both spins which would hold as many carriers.", "The moments are held in their order, which a real crystal may have lost at 300 K. Another order, even of nearly the same energy, can halve or double a heavy mass.", "These masses can depend strongly on the U, and with the same U two codes differed by a quarter in one of our tests. Real carriers in such a crystal may hop as small polarons, which are left out.", "Coordinates of k are in the reciprocal axes of the conventional cell.", "The remaining notes are on the crystal's structure and ground state.", "In our tests on oxides, the gap in r²SCAN with a U missed measured ones by 0.5 eV on average, and was about as often too wide as too narrow.", "r²SCAN+U can choose the wrong magnetic order, or give one to a crystal that really has none.", "With a U, an order of the d orbitals can distort a crystal far more than it really does."], "caution": "Some of these results are doubtful; see the notes after them.", "values": {"electron_mass_mₑ": 2.2, "electron_masses_by_direction_mₑ": {"along b": 1.1, "along a": 3.0, "along c": 7.7}, "electron_density_of_states_mass_mₑ": 1.6, "effective_density_of_conduction_states_at_300_K_per_cm3": 4.9e+19, "conduction_bottom_at": "Γ", "distance_to_the_next_conduction_band_of_its_spin_eV": 0.17, "distance_to_the_conduction_bottom_of_the_other_spin_eV": 0.77, "hole_mass_mₑ": 2.9, "hole_masses_by_direction_mₑ": {"along c": 1.5, "along b": 4.3, "along a": 7.7}, "hole_density_of_states_mass_mₑ": 2.6, "effective_density_of_valence_states_at_300_K_per_cm3": 1e+20, "valence_top_at": "zone-boundary point k = (0, 0, 1)", "distance_to_the_next_valence_band_of_its_spin_eV": 0.0, "distance_to_the_valence_top_of_the_other_spin_eV": 0.94}, "structure": {"cell": {"a": 5.914, "b": 5.979, "c": 8.506}, "sites": [["Fe", "4a", 0, 0, 0], ["Fe", "4c", 0.25, 0.25, 0.25], ["Fe", "4e", 0, 0.25, 0.6309], ["O", "8h", 0, 0.0041, 0.2382], ["O", "8i", 0.2358, 0.25, 0.9982]], "relaxed_in": "r²SCAN+U (U = 2.5 eV on Fe)", "starting_structure": "a measured one from the Crystallography Open Database"}, "ground_state": {"method": "r²SCAN+U", "program": "dft", "energy_above_hull_meV_per_atom": 0, "magnetic_order": "ferrimagnetic"}, "notes_on_the_results": {"notes": ["The gap of these bands, 0.46 eV, is well under HSE06's, 0.84, but HSE06 can overstate the gaps of such compounds, so either may be the nearer.", "The real crystal may be a metal, without these band edges.", "The remaining notes are on the crystal's structure and ground state.", "The crystal's relaxation began in space group Fd-3m with 14 atoms in the primitive cell, and didn't keep that symmetry."]}, "run_times": {"this_property": ["r²SCAN+U single point with band energies, 5 runs (14 atoms, 245 k-points, spin-polarised): from 14 s (bands at 64 k-points) to 51 s (bands at 320 k-points) on 16 vCPUs, summing to 2.7 min.", "BoltzTraP2, band interpolation and Boltzmann transport (14 atoms, 4 bands, 567 irreducible k-points): 8 s on 4 vCPUs (Intel Xeon).", "Together these used 44 vCPU-minutes."]}}